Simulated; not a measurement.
{"formula": "Co4AsP3", "space_group": "Pm", "property": "plasma frequency and Fermi velocity", "method": {"name": "r²SCAN", "program": "The DFT code and BoltzTraP2 26.3.1", "known_error": "In our tests on 28 metals, its plasma frequencies missed the measured ones by 13% in the median and were mostly too high, most of all in the magnets Fe and FeSn, at 1.7 and 2.6 times the measured."}, "notes": ["BoltzTraP2 interpolated the bands from 548 irreducible k-points. The sums over the Fermi surface are at 300 K, without spin–orbit coupling. The plasma frequency is Drude's, unscreened. All electrons are taken to have one mean free path λ, which isn't calculated. Correlations that make electrons heavier are left out.", "These are the figures of the magnetic order that is given, and can change much with that order.", "The remaining notes are on the crystal's structure and ground state.", "r²SCAN puts the magnetic metals Cr, Fe and Co too low in energy beside many of their compounds, so one that has been made can seem unstable, most of all where that element is among its competing phases."], "caution": "The crystal's structure or ground state is in some doubt; see the notes after the results.", "values": {"plasma_frequency_eV": 3.64, "rms_fermi_velocity_1e5_m_per_s": 4.46, "resistivity_times_mean_free_path_1e-16_ohm_m2": 17.6, "lowest_plasma_frequency_eV": 3.18, "highest_plasma_frequency_eV": 4.24, "resistivity_times_mean_free_path_along_best_axis_1e-16_ohm_m2": 13.3, "resistivity_times_mean_free_path_along_worst_axis_1e-16_ohm_m2": 22.2, "spin_polarisation_of_current_percent": 19}, "structure": {"cell": {"a": 5.063, "b": 3.306, "c": 5.638, "beta": 90.12}, "sites": [["Co", "1a", 0, 0, 0], ["Co", "1a", 0.4925, 0, 0.0872], ["Co", "1b", -0.0015, 0.5, 0.6137], ["Co", "1b", 0.4841, 0.5, 0.5094], ["As", "1a", 0.8015, 0, 0.3855], ["P", "1a", 0.3, 0, 0.7209], ["P", "1b", 0.1965, 0.5, 0.2153], ["P", "1b", 0.6913, 0.5, 0.8827]], "relaxed_in": "r²SCAN", "starting_structure": "a calculated one from the Open Quantum Materials Database"}, "ground_state": {"method": "r²SCAN", "program": "dft", "energy_above_hull_meV_per_atom": 43, "magnetic_order": "ferromagnetic"}, "notes_on_the_results": {"notes": ["The plasma frequency is 4.24 eV along b, 3.41 at 5° from c and 3.18 at 5° from the normal to the bc plane, with a root mean square of 3.64.", "The resistivity times λ is 13.3 × 10⁻¹⁶ Ω m² along b, 20.1 at 2° from c and 22.2 at 2° from the normal to the bc plane, with a harmonic mean of 17.6.", "The mean plasma frequency is 2.81 eV for the majority spin and 2.31 eV for the minority spin, which add in squares. In these sums the two spins have 0.23 and 0.07 states per eV and atom, with root-mean-square velocities of 3.98 and 5.68 × 10⁵ m/s. With one relaxation time, the current's spin polarisation is 19%, in favour of the majority spin.", "The remaining notes are on the crystal's structure and ground state.", "DFT often gives a metal weak moments that the real one lacks, so this one's may not be real."]}, "run_times": {"this_property": ["r²SCAN single point with band energies, 3 runs (8 atoms, 1,024 k-points, spin-polarised): from 28 s (bands at 210 k-points) to 36 s (bands at 548 k-points) on 16 vCPUs (AMD EPYC), summing to 97 s.", "BoltzTraP2, band interpolation and Boltzmann transport, 2 runs (8 atoms, 10 bands): 8 s (210 irreducible k-points) and 11 s (548 irreducible k-points) on 4 vCPUs (AMD EPYC).", "Together these used 27 vCPU-minutes."]}}